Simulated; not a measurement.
{"formula": "La2MgIn2", "space_group": "C2/m", "property": "relaxed structure and formation energy", "method": {"name": "r²SCAN", "program": "dft", "known_error": "On alloys and other crystals with few anions or none in our tests, it missed measured formation enthalpies by 0.05 eV per atom and volumes by 1.5% on average. Its competing phases and elements may have used any of our builds. Put on one zero, their energies agreed within 0.13 meV per atom in nine of ten, but about one magnetic run in fifty ended in another state."}, "notes": ["The hull is built from a list of measured and predicted phases of these elements, in the same method. Most of those were relaxed by a learned potential and then loosely by DFT, which in a few left the potential's cell as it was.", "The states at the Fermi level are averaged over about 0.1 eV.", "A label such as La1 counts that element's sites, in the structure's order.", "The formation energy is relative to double hcp La, hcp Mg and tetragonal In.", "Our list of phases has no other structure of this formula, so none was compared."], "caution": "Some of these results are doubtful; see the notes after them.", "values": {"formation_energy_eV_per_atom": -0.554, "energy_above_hull_meV_per_atom": 35, "cohesive_energy_eV_per_atom": 3.43, "band_gap_eV": 0.0, "states_at_fermi_level_per_eV_per_atom": 0.55, "unenhanced_sommerfeld_coefficient_mJ_per_K2_per_mol_of_atoms": 1.3, "density_g_per_cm3": 5.82, "volume_Å3_per_atom": 30.36, "magnetic_order": "ferromagnetic", "kind_of_order_is_decided_in_this_method": false, "net_moment_μB_per_formula_unit": 0.51, "dimensions_of_bonding": 3, "is_polar": false, "nearest_neighbours_Å": {"Mg–In": 2.87, "La–In": 3.37}, "neighbours": {"La1": "7 In at 3.37 to 3.77 Å, 4 Mg (2 at 3.45, 1 at 3.53 and 1 at 3.58 Å) and 2 La at 4.10 Å", "La2": "6 In at 3.38 to 3.53 Å, 4 La (1 at 3.76, 2 at 4.08 and 1 at 4.10 Å) and 2 Mg at 3.80 Å", "Mg": "4 In (2 at 2.87, 1 at 2.91 and 1 at 3.13 Å) and 6 La at 3.45 to 3.80 Å", "In1": "3 Mg (2 at 2.87 and 1 at 3.13 Å), 1 In at 2.91 Å and 6 La (3 at 3.51, 2 at 3.54 and 1 at 3.77 Å)", "In2": "1 Mg at 2.91 Å, 1 In at 3.01 Å and 7 La at 3.37 to 3.53 Å"}, "shortest_distances_of_other_pairs_Å": {"Mg–Mg": 3.98}, "lowest_mixture_of_other_formulas": [{"formula": "LaMgIn", "space_group": "P-62m", "share_of_atoms": 0.6, "formation_energy_eV_per_atom": -0.542, "structure_is_by_analogy": true}, {"formula": "LaIn", "space_group": "I4/mmm", "share_of_atoms": 0.4, "formation_energy_eV_per_atom": -0.66, "structure_is_from": "our own calculations"}], "energy_above_that_mixture_meV_per_atom": 35}, "structure": {"cell": {"a": 11.914, "b": 4.954, "c": 11.614, "beta": 117.65}, "sites": [["La", "4i", 0.013, 0, 0.3301], ["La", "4i", 0.178, 0, 0.0888], ["Mg", "4i", 0.2751, 0, 0.6439], ["In", "4i", 0.3625, 0, 0.4283], ["In", "4i", 0.483, 0, 0.1207]], "relaxed_in": "r²SCAN", "before_relaxation": {"source": "a calculated one from the Alexandria database", "space_group": "C2/m", "cell": {"a": 11.577, "b": 5.086, "c": 10.89, "beta": 111.95}, "sites": [["La", "4i", 0.0509, 0, 0.3506], ["La", "4i", 0.1748, 0, 0.0708], ["Mg", "4i", 0.2605, 0, 0.6755], ["In", "4i", 0.3661, 0, 0.4156], ["In", "4i", 0.4857, 0, 0.1335]]}}, "notes_on_the_results": {"notes": ["DFT reaches this structure both by itself and after a learned potential has taken the relaxation's first steps. No distortion of lower symmetry was looked for, except any that an order of spins or orbitals brings, so the crystal may be unstable against one.", "The crystal's relaxation moved far from the starting structure.", "The magnetic order is undecided, since a rougher run with opposed spins, which are slight within the atomic spheres, ended near or below parallel spins and wasn't followed up. DFT often gives a metal weak moments that the real one lacks, so this one's may not be real."]}, "run_times": {"relaxation_and_ground_state": ["The learned potential PET-MAD, first guess at the structure, which DFT may not use (10 atoms): 9 s on 4 vCPUs (AMD EPYC).", "r²SCAN single point, 3 runs (10 atoms): from 17 s (120 k-points, light settings) to 42 s (50 k-points, spin-polarised) on 4 vCPUs (AMD EPYC), summing to 83 s.", "r²SCAN single point, 11 runs: from 10 s (10 atoms, 120 k-points, spin-polarised, light settings) to 28 s (10 atoms, 300 k-points, spin-polarised) on 16 vCPUs, summing to 3.2 min.", "r²SCAN relaxation, 4 runs (10 atoms): from 13 s (64 k-points, spin-polarised, 2 steps) to 36 s (128 k-points, spin-polarised, 6 steps) on 16 vCPUs, summing to 89 s.", "r²SCAN single point with band energies (10 atoms, 300 k-points, bands at 252 k-points, spin-polarised): 56 s on 16 vCPUs (AMD EPYC).", "Together these used 97 vCPU-minutes."]}}